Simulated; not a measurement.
{"formula": "TaFeGe", "space_group": "Pnma", "property": "vacancy", "of": {"defect": "Ta vacancy", "charge": 0}, "method": {"name": "r²SCAN supercell, relaxed in a fixed cell", "program": "dft", "known_error": "In 25 pure metals the vacancy's energy was 0.3 eV from the measured one on average and up to 1.1 eV off; no alloy or metallic compound was checked, and of magnetic compounds only two oxides, whose O vacancies were 0.3 and 0.9 eV too high."}, "notes": ["It is in an antiferromagnetic supercell of 48 atoms that repeats every 9.6 Å.", "In the compound the chemical potential of Ta is at most its element's, and wherever it is lower, the vacancy costs less by as much.", "The values leave out spin–orbit coupling.", "The remaining notes are on the crystal's structure and ground state.", "r²SCAN can give a metal moments that are too large, or that the real one lacks, and can choose the wrong order."], "structure": {"cell": {"a": 6.413, "b": 3.565, "c": 7.626}, "sites": [["Ta", "4c", 0.0378, 0.25, 0.1627], ["Fe", "4c", 0.1351, 0.25, 0.5615], ["Ge", "4c", 0.2634, 0.25, 0.8643]], "relaxed_in": "r²SCAN", "starting_structure": "a calculated one from the Materials Project"}, "values": {"formation_energy_with_its_atom_put_in_its_element_eV": 1.81, "the_same_with_no_atom_moved_eV": 2.19, "element_as": "bcc Ta (space group Im-3m)", "change_of_net_moment_muB": 0.1}, "ground_state": {"method": "r²SCAN", "program": "dft", "energy_above_hull_meV_per_atom": 0, "magnetic_order": "antiferromagnetic"}, "notes_on_the_results": {"notes": ["Relaxing moves the nearest atoms: 5 Ge by 0.15 Å inwards on average; 6 Fe by 0.03 Å outwards on average; 2 Ta by 0.04 Å outwards.", "A learned potential (PET-OMat) gave DFT its first guess, and found no other low minimum by pushing the atoms around this vacancy."]}, "run_times": {"this_property": ["The learned potential PET-OMat, relaxations of a supercell with a vacancy (47 atoms, 1 defect position): 23 s on 16 vCPUs (AMD EPYC).", "r²SCAN relaxation in a fixed cell, 2 runs (3×3×3 k-mesh, spin-polarised): 81 s (48 atoms, 4 steps) and 1.9 min (47 atoms, 6 steps) on 16 vCPUs (AMD EPYC).", "r²SCAN single point, 3 runs (spin-polarised): from 42 s (12 atoms, 864 k-points) to 4.7 min (47 atoms, 6×6×6 k-mesh) on 16 vCPUs (AMD EPYC), summing to 6.4 min.", "r²SCAN single point (12 atoms, 108 k-points, spin-polarised): 21 s on 4 vCPUs (AMD EPYC).", "Together these used 2.7 vCPU-hours.", "Its runs, timed or not, include those on the perfect crystal, but not any shared ones behind its element's energy."]}}